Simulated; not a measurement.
{"formula": "ZnPt3O6", "space_group": "Cmmm", "property": "spin–orbit splittings at the band edges", "method": {"name": "r²SCAN with spin–orbit coupling", "program": "dft", "known_error": "In our tests on 11 semiconductors with no atom heavier than tellurium, r²SCAN's split-off energies were typically 5% under the measured ones (in Carrier and Wei, arXiv:cond-mat/0403409), while its gaps are usually too narrow, and its spin splittings have had only one test against measurement (Sakano et al., arXiv:1205.3005)."}, "notes": ["The bands, and so the gap, were made self-consistent with spin–orbit coupling, with no atom moved.", "The crystal has an inversion, which with time reversal keeps every level twofold, so no band's spins are split.", "Coordinates of k are in the reciprocal axes of the conventional cell.", "The remaining notes are on the crystal's structure and ground state.", "The gap of an oxide of Zn, Cd, In or tetravalent Sn in r²SCAN is often half the real one."], "structure": {"cell": {"a": 7.112, "b": 9.937, "c": 3.174}, "sites": [["Zn", "2a", 0, 0, 0], ["Pt", "2b", 0.5, 0, 0], ["Pt", "4f", 0.25, 0.25, 0.5], ["O", "4j", 0, 0.1492, 0.5], ["O", "8p", 0.2109, 0.3722, 0]], "relaxed_in": "r²SCAN", "starting_structure": "a calculated one from the Materials Project"}, "values": {"r²SCAN_gap_without_the_coupling_eV": 0.55, "r²SCAN_gap_with_the_coupling_eV": 0.48, "valence_top_at": "zone-boundary point k = (0, 1, 0.5)", "conduction_bottom_at": "zone-boundary point k = (0, 0, 0.5)", "valence_spin_splitting_meV": 0, "valence_spin_splitting_coefficient_α_eV_Å": 0, "conduction_spin_splitting_meV": 0, "conduction_spin_splitting_coefficient_α_eV_Å": 0}, "ground_state": {"method": "r²SCAN", "program": "dft", "energy_above_hull_meV_per_atom": 0, "magnetic_order": "none"}, "notes_on_the_results": {"notes": ["Without the coupling, neither edge is a threefold level that lies clear of the other bands, so no split-off energy is given."]}, "run_times": {"this_property": ["r²SCAN+SOC single point with band energies (10 atoms, 144 k-points, with a search for the band edges): 39 s on 16 vCPUs (AMD EPYC)."]}}